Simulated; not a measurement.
{"formula": "YAuGe", "space_group": "P6_3mc", "property": "relaxed structure and ground state", "method": {"name": "RPBE", "program": "dft", "in_general": "The crystal is relaxed with density functional theory in a plane-wave PAW code, using RPBE, a GGA functional, with spin. DFT starts from a learned potential's guess (PET-MAD or PET-OMat) where that lies near the starting structure, and from the starting structure too where the guess goes far. A few collinear magnetic orders are tried wherever a moment survives, and the relaxation keeps the starting symmetry unless such an order lowers it. All this is at 0 K, for perfectly ordered crystals, without zero-point energy, spin–orbit coupling, a Hubbard U or long-range dispersion forces."}, "values": {"volume_Å3_per_atom": 21.81, "density_g_per_cm3": 9.1, "formation_energy_eV_per_atom": -0.823, "band_gap_eV": 0.0, "magnetic_order": "none"}, "structure": {"cell": {"a": 4.504, "c": 7.447}, "sites": [["Y", "2a", 0, 0, 0], ["Au", "2b", "1/3", "2/3", 0.214], ["Ge", "2b", "1/3", "2/3", 0.7926]], "relaxed_in": "RPBE", "starting_structure": "a measured one from the Crystallography Open Database", "before_relaxation": {"space_group": "P6_3mc", "cell": {"a": 4.41, "c": 7.309}, "sites": [["Y", "2a", 0, 0, 0], ["Au", "2b", "1/3", "2/3", 0.2159], ["Ge", "2b", "1/3", "2/3", 0.7909]]}}, "measured": ["Measured at an unlisted temperature: a = 4.410 Å and c = 7.309 Å (Schnelle et al., Journal of Physics Condensed Matter, 1997; COD 1510171). The relaxed volume is 6.3% larger. In the measured cell, the relaxed fractional coordinates put every atom within 0.02 Å of its measured place."], "notes_on_the_results": {"notes": ["Relaxed YAuGe: space group P6_3mc, 6 atoms in the primitive cell, 21.81 Å³ per atom, 9.10 g/cm³", "Neighbours: Y has 6 Ge (3 at 3.02 and 3 at 3.39 Å), 6 Au (3 at 3.05 and 3 at 3.36 Å) and 2 Y at 3.72 Å. Au has 4 Ge (3 at 2.67 and 1 at 3.14 Å) and 6 Y (3 at 3.05 and 3 at 3.36 Å). Ge has 4 Au (3 at 2.67 and 1 at 3.14 Å) and 6 Y (3 at 3.02 and 3 at 3.39 Å).", "Formation energy: −0.823 eV per atom, from hcp Y (space group P6_3/mmc), fcc Au (space group Fm-3m) and Ge (space group Fd-3m).", "Magnetism: no moments. No lower state came from starting with parallel spins.", "Band gap (RPBE): none, as the valence and conduction bands overlap, by at least 0.36 eV. The density of states at the Fermi level, averaged over about 0.1 eV, is 0.15 per eV per atom."]}, "run_times": {"this_calculation": ["RPBE single point, 5 runs (6 atoms): from 9 s (320 k-points, light settings) to 17 s (847 k-points) on 4 vCPUs (Intel Xeon), summing to 65 s.", "RPBE relaxation (6 atoms, 405 k-points, 6 steps): 24 s on 4 vCPUs (Intel Xeon).", "RPBE single point with band energies, 3 runs (6 atoms, 486 k-points): from 14 s (bands at 13 k-points) to 39 s (bands at 470 k-points) on 4 vCPUs (Intel Xeon), summing to 81 s.", "Together these used 11 vCPU-minutes."]}}